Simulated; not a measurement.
{"formula": "SrMg4", "space_group": "I4/m", "property": "orbital make-up of the electronic states", "method": {"name": "r²SCAN, with Löwdin's projections of the states", "program": "our DFT code", "known_error": "In our tests on 61 crystals, our DFT code and VASP agreed within 0.05 eV on a centre and 1 point on a share nine times in ten, but another choice of orbitals often changes a share by 10 to 60% of itself, and typically moves a centre by 0.1 eV, or by 0.3 for an early metal's d and 0.7 for a metal's p."}, "notes": ["Our DFT code projects the states on free atoms' orbitals, made orthogonal by Löwdin's method, and our own script averages over energy, so counts and shares are approximate.", "Densities of states are of both spins, and are converged to about 5%, except beside narrow peaks and in dips. Those at the Fermi level are averaged over about 0.1 eV, so beside a steep edge they take in its tail.", "The empty d shell of Sr is projected on for the shares, and not for the counts.", "The d shell of Sr is wide enough to take in part of the neighbours' states, so its weight at the Fermi level can be too high."], "caution": "Some of these results are doubtful; see the notes after them.", "structure": {"cell": {"a": 7.23, "c": 5.368}, "sites": [["Sr", "2a", 0, 0, 0], ["Mg", "8h", 0.1971, 0.4697, 0]], "relaxed_in": "r²SCAN", "starting_structure": "a calculated one from the Alexandria database"}, "values": {"states_at_the_fermi_level_per_eV_per_atom": 0.42, "mean_states_per_eV_per_atom_in_ranges_from_the_fermi_level": {"−1.5 to 0 eV": 0.49, "−0.3 to 0 eV": 0.45, "0 to 0.3 eV": 0.43, "0 to 1.5 eV": 0.53}, "shares_at_the_fermi_level_percent": {"Sr 4d": 40, "the rest": 60}, "states_at_the_fermi_level_per_eV_per_atom_of_its_element": {"Sr 4d": 0.85}}, "ground_state": {"method": "r²SCAN", "program": "our DFT code", "energy_above_hull_meV_per_atom": 85, "magnetic_order": "none"}, "notes_on_the_results": {"notes": ["This analysis names no shell of its elements.", "Within 1.5 eV of the Fermi level the density of states, per eV and atom and averaged over about 0.1 eV, is highest (0.68) at +0.75 eV. Within 1.5 eV of the Fermi level it is lowest (0.36) at +0.40 eV.", "The rest of the states lies in shells that aren't named, such as most elements' outer s, or in no orbital, as between the atoms. At the Fermi level it is so large that the named shells are a poor description. Most metals' empty p shells aren't projected on, so their neighbours' counts and shares take in part of that weight.", "The remaining notes are on the crystal's structure and ground state.", "Another structure of this formula, in space group P6_3/mmc, lies 33 meV per atom below the crystal."]}, "run_times": {"this_property": ["Our DFT code, r²SCAN single point with density of states (5 atoms, 8×8×8 k-mesh, 15×15×15 k-mesh for the density of states): 10 s on 16 vCPUs (AMD EPYC)."]}}